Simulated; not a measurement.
{"formula": "Y2HfAu6", "space_group": "C2/m", "property": "optical response and colour of a metal", "method": {"name": "r²SCAN", "program": "dft", "known_error": "In our tests on 21 metals, its reflectance near 633 nm missed the measured one by 4 percentage points in the median, but by 19 to 28 in copper, TiN and AuAl₂, and in an earlier test by 38 in VN."}, "notes": ["The spectrum is that of independent particles, without local fields or spin–orbit coupling. The free electrons' damping isn't calculated, but taken as 0.1 eV. The transitions between bands are smeared by 0.1 eV, and their lifetimes, which would smooth peaks and dips, are left out.", "A reflectance is a flat surface's at normal incidence, and the colour is that of its mirror reflection in daylight. They and ε are means over polarisations. The film is free-standing and has that mean ε, and the sunlight is AM1.5G. The sphere is far smaller than the wavelength, and a value for a range is a mean over photon energy.", "r²SCAN puts the filled d bands of Au too high, so any transitions from them begin too low, in a true metal by some tenths of an eV.", "The lowest plasmon is taken as the first energy at which ε₁ rises through zero with an ε₂ under 2, or under 5 if that zero is sharp. The strongest peak of energy loss can lie far higher. Over 8 eV ε₁ often grazes zero, so the plasmon can be many eV wide, and another zero could have counted. Its energy hasn't been tested against measurement."], "values": {"unscreened_plasma_energy_of_free_electrons_eV": 3.34, "least_unscreened_plasma_energy_over_polarisations_eV": 2.9, "polarisation_of_plasmon_and_onset": "in the direction in which the crystal conducts best", "lowest_plasmon_eV": 11.41, "interband_onset_eV": null, "reflectance_percent": {"450 nm": 43, "550 nm": 51, "633 nm": 50, "650 nm": 50}, "permittivity_at_633_nm": {"ε1": 2.9, "ε2": 17}, "interband_ε2": {"0.5 eV": 82, "0.75 eV": 49, "1 eV": 30, "1.25 eV": 21, "1.5 eV": 15, "2 eV": 17, "3 eV": 11, "5 eV": 9.5}, "colour_CIELAB": {"L*": 76, "a*": -1, "b*": 7, "C*": 7}, "sunlight_absorbed_by_an_opaque_piece_percent": 45, "daylight_through_a_10_nm_film_percent": 29, "width_of_hyperbolic_range_eV": 0.0, "absorption_of_a_small_sphere_in_water_um2_per_um3": {"400 to 700 nm": 18, "700 to 1350 nm": 6.9}, "mean_interband_ε2_from_800_to_2500_nm": 36}, "structure": {"cell": {"a": 5.148, "b": 16.05, "c": 5.12, "beta": 120.22}, "sites": [["Y", "4g", 0, 0.3337, 0], ["Hf", "2c", 0, 0, 0.5], ["Au", "4i", 0.3389, 0, 0.1686], ["Au", "8j", 0.1617, 0.1583, 0.335]], "relaxed_in": "r²SCAN", "starting_structure": "a calculated one from the Alexandria database"}, "ground_state": {"method": "r²SCAN", "program": "dft", "energy_above_hull_meV_per_atom": 88, "magnetic_order": "none"}, "notes_on_the_results": {"notes": ["The free electrons' plasma energy is 3.34 eV (4.1 at 18° from a, 2.9 along b and 2.9 at 48° from c). The plasmon is given for light polarised in the direction in which the crystal conducts best. That polarisation's ε₁ first rises through zero at 1.51 eV, but with an ε₂ of 15 that is too damped to count as a plasmon. The lowest zero that is sharp, or has little loss, is the plasmon at 11.41 eV.", "For light polarised in the direction in which the crystal conducts best, the ε₂ of the transitions between bands is already over 1 at 0.3 eV, the lowest energy that is looked at, so no onset is given. A clear window, in which it stays under 1 just above the plasmon, is looked for only where the plasmon lies under 5 eV.", "At 633 nm, by axis, ε is −4.1 + 15i along b, 3.9 + 16i at 21° from c and 8.8 + 19i at 51° from a. Depending on the polarisation, the reflectance runs from 47 to 55%, a contrast of 8 points.", "The absorption of a small sphere of it in water has no strong, clear peak between 0.5 and 5 eV, but rises to 45 μm² per μm³ by 5 eV. The sphere's plasmon needs ε₁ near −3.5 and a small ε₂.", "From 1.37 eV to 2.98 eV, ε₁ is negative for one polarisation and positive for another, and that is the widest of several such stretches. But to count as hyperbolic it has to be larger in size than ε₂ in both, and no such range is 0.05 eV wide. Within that stretch it comes nearest at 1.52 eV, where ε is −10 + 19i along b and 5.5 + 9.9i at 50° from a."]}, "run_times": {"this_property": ["r²SCAN single point with independent-particle optics (9 atoms, 324 k-points, 150 bands, k·p interpolation between the k-points): 4.0 min on 4 vCPUs (Intel Xeon)."]}}